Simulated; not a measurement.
{"material": "Rh(001) on PdSi(111) (MnP structure)", "family": "metal films on ceramics with which they would react", "design": {"metal": "Rh(001)", "substrate": "PdSi(111)"}, "interface": "Rh(001) on PdSi(111) (MnP structure)", "metal_structure": "fcc", "model": "A clean film on a clean face, at 0 K. It is strained to a common cell with at least six of its atoms to a layer, and never to a smaller one or a multiple of that, even where the two lattices match, so it usually meets the face at many different sites. The work of adhesion is the work to part them, or twice the metal's surface energy if that is less. The contact angle follows from it by the Young–Dupré equation.", "method": "r²SCAN+rVV10 with PAW at 450 eV, in the DFT code. The learned potential PET-MAD searched for the face's reconstruction and the film's placing, and DFT relaxed the lowest that it found, with the ceramic's lower half held and the film's outer layers rigid. There is no dipole correction. Each material's crystal and surface energy, and an insulator's band edges, were calculated once beforehand, and aren't among this design's timed runs.", "check_against_measurements": {"summary": "This method failed its check. On 45 pairs that would react, changes in the work of adhesion were 1.3 J/m² from those of liquid drops, mostly read at second hand, where 0.45 was allowed and predicting none gives 0.94. Under half of the large changes had the right sign. The drops' works were divided by 0.78, for temperature. A real drop lies on the products of its reaction, while this film lies on the unreacted crystal. The angle was not scored, and the height and any barrier are unchecked.", "properties": {}}, "work_of_adhesion_J_per_m2": 4.69, "work_to_part_J_per_m2": 4.69, "work_to_part_before_sides_relax_J_per_m2": 6.07, "work_to_part_by_PET_MAD_J_per_m2": 3.94, "given_back_as_sides_relax_J_per_m2": {"film": 0.32, "ceramic": 1.06}, "contact_angle_degrees": 58, "metal_surface_energy_J_per_m2": 3.08, "ceramic_surface_energy_mean_of_both_faces_J_per_m2": 1.53, "first_layer_above_highest_ceramic_atom_angstrom": 1.44, "first_layer_to_nearest_ceramic_atom": {"Rh–Pd": {"least_angstrom": 2.72, "mean_angstrom": 2.84, "film_atoms": 13, "film_atoms_near_the_least": 13, "near_means_within_angstrom": 0.35}, "Rh–Si": {"least_angstrom": 2.28, "mean_angstrom": 2.36, "film_atoms": 13, "film_atoms_near_the_least": 13, "near_means_within_angstrom": 0.35}}, "in_the_top_angstrom_of_a_cell_of_the_bare_face": "3 Pd and 3 Si", "area_angstrom2": 88.9, "film_principal_strains": [-0.0207, -0.0271], "angle_as_laid_between_film_shortest_in_plane_bond_and_face_shortest_repeat_degrees": 36.7, "k_mesh": [3, 3, 1], "crystals": ["PdSi is indexed in Pnma, with a = 5.577 Å, b = 3.423 Å, c = 6.132 Å, as DFT relaxed it. It started from the Crystallography Open Database's entry 1527349, which PET-MAD relaxed first."], "structure_relaxed_by_PET_MAD": {"cell_angstrom": [[4.753, 6.791, 0.0], [-8.334, 6.791, 0.0], [0.0, 0.0, 27.798]], "elements": ["Pd", "Pd", "Si", "Si", "Pd", "Pd", "Si", "Si", "Si", "Si", "Pd", "Pd", "Si", "Si", "Pd", "Pd", "Pd", "Pd", "Si", "Si", "Pd", "Pd", "Si", "Si", "Si", "Si", "Pd", "Pd", "Si", "Si", "Pd", "Pd", "Pd", "Pd", "Si", "Si", "Pd", "Pd", "Si", "Si", "Si", "Si", "Pd", "Pd", "Si", "Si", "Pd", "Pd", "Pd", "Pd", "Si", "Si", "Pd", "Pd", "Si", "Si", "Si", "Si", "Pd", "Pd", "Si", "Si", "Pd", "Pd", "Rh", "Rh", "Rh", "Rh", "Rh", "Rh", "Rh", "Rh", "Rh", "Rh", "Rh", "Rh", "Rh", "Rh", "Rh", "Rh", "Rh", "Rh", "Rh", "Rh", "Rh", "Rh", "Rh", "Rh", "Rh", "Rh", "Rh", "Rh", "Rh", "Rh", "Rh", "Rh", "Rh", "Rh", "Rh", "Rh", "Rh", "Rh", "Rh", "Rh", "Rh", "Rh", "Rh", "Rh", "Rh", "Rh", "Rh", "Rh", "Rh", "Rh", "Rh", "Rh"], "positions_angstrom": [[-5.213, 10.382, 5.5], [-3.423, 3.592, 5.5], [0.828, 2.995, 5.893], [-0.963, 9.786, 5.893], [-0.895, 4.768, 6.27], [-2.685, 11.558, 6.27], [3.24, 5.844, 6.107], [-3.303, 5.844, 6.107], [0.859, 6.466, 6.26], [-5.684, 6.466, 6.26], [0.143, 0.726, 6.483], [-1.647, 7.517, 6.483], [-3.44, 9.176, 6.56], [-1.65, 2.385, 6.56], [-5.806, 8.594, 7.497], [0.737, 8.594, 7.497], [1.546, 4.532, 7.792], [-4.998, 4.532, 7.792], [-0.83, 4.095, 8.524], [-2.62, 10.886, 8.524], [3.947, 5.825, 8.733], [-2.596, 5.825, 8.733], [1.548, 6.716, 8.867], [-4.996, 6.716, 8.867], [-7.569, 7.66, 8.886], [-1.025, 7.66, 8.886], [-3.432, 8.587, 9.082], [-1.641, 1.796, 9.082], [-5.185, 10.292, 9.277], [-3.394, 3.502, 9.277], [0.742, 3.022, 10.056], [-1.049, 9.813, 10.056], [-0.198, 5.728, 10.329], [-6.677, 5.74, 10.212], [-4.378, 12.038, 11.216], [-2.588, 5.319, 11.216], [-4.372, 7.002, 11.292], [2.19, 6.944, 11.219], [-6.835, 7.88, 11.37], [-0.238, 7.883, 11.513], [-2.834, 8.946, 11.543], [-0.996, 1.953, 11.526], [-5.194, 9.731, 11.647], [-3.42, 2.881, 11.742], [1.382, 4.707, 11.964], [-5.009, 4.736, 11.929], [-1.038, 4.056, 12.58], [-2.519, 11.13, 12.469], [-2.022, 7.201, 12.953], [-0.338, 0.138, 13.05], [2.843, 6.113, 14.907], [-4.209, 7.07, 14.934], [-6.06, 7.54, 13.562], [1.015, 7.485, 13.702], [-0.15, 2.365, 14.234], [-2.222, 8.921, 14.815], [-6.002, 9.383, 15.028], [-2.8, 2.796, 14.329], [0.972, 4.63, 14.302], [-0.384, 10.469, 14.121], [-0.737, 6.508, 15.01], [-6.699, 5.52, 14.833], [-4.422, 10.928, 14.214], [-2.77, 5.154, 14.49], [-2.43, 20.05, 16.511], [-0.937, 17.909, 16.632], [0.684, 15.82, 16.331], [2.253, 13.749, 16.566], [-4.537, 18.408, 16.602], [-3.052, 16.314, 16.525], [-1.483, 14.197, 16.342], [0.095, 12.149, 16.526], [-6.678, 16.895, 16.624], [-5.156, 14.984, 15.791], [1.092, 19.55, 16.427], [2.72, 17.43, 16.504], [-3.978, 22.141, 16.279], [-2.189, 21.831, 18.43], [-0.639, 19.776, 18.518], [0.928, 17.665, 18.445], [2.482, 15.554, 18.471], [-4.283, 20.281, 18.505], [-2.744, 18.177, 18.478], [-1.191, 16.061, 18.493], [0.347, 14.007, 18.458], [-6.402, 18.701, 18.5], [-4.867, 16.567, 18.489], [-3.311, 14.504, 18.401], [-1.728, 12.442, 18.478], [-0.199, 10.323, 18.477], [-2.476, 20.003, 20.404], [-0.919, 17.914, 20.404], [0.639, 15.824, 20.404], [2.196, 13.735, 20.404], [-4.58, 18.436, 20.404], [-3.022, 16.346, 20.404], [-1.465, 14.257, 20.404], [0.093, 12.168, 20.404], [-6.683, 16.869, 20.404], [-5.126, 14.779, 20.404], [1.185, 19.481, 20.404], [2.742, 17.391, 20.404], [-4.034, 22.092, 20.404], [-2.203, 21.831, 22.298], [-0.646, 19.742, 22.298], [0.912, 17.652, 22.298], [2.47, 15.563, 22.298], [-4.307, 20.264, 22.298], [-2.749, 18.175, 22.298], [-1.192, 16.085, 22.298], [0.366, 13.996, 22.298], [-6.41, 18.697, 22.298], [-4.853, 16.608, 22.298], [-3.295, 14.518, 22.298], [-1.738, 12.429, 22.298], [-0.18, 10.339, 22.298]]}, "structure_relaxed_by_DFT": {"cell_angstrom": [[4.753, 6.791, 0.0], [-8.334, 6.791, 0.0], [0.0, 0.0, 27.798]], "elements": ["Pd", "Pd", "Si", "Si", "Pd", "Pd", "Si", "Si", "Si", "Si", "Pd", "Pd", "Si", "Si", "Pd", "Pd", "Pd", "Pd", "Si", "Si", "Pd", "Pd", "Si", "Si", "Si", "Si", "Pd", "Pd", "Si", "Si", "Pd", "Pd", "Pd", "Pd", "Si", "Si", "Pd", "Pd", "Si", "Si", "Si", "Si", "Pd", "Pd", "Si", "Si", "Pd", "Pd", "Pd", "Pd", "Si", "Si", "Pd", "Pd", "Si", "Si", "Si", "Si", "Pd", "Pd", "Si", "Si", "Pd", "Pd", "Rh", "Rh", "Rh", "Rh", "Rh", "Rh", "Rh", "Rh", "Rh", "Rh", "Rh", "Rh", "Rh", "Rh", "Rh", "Rh", "Rh", "Rh", "Rh", "Rh", "Rh", "Rh", "Rh", "Rh", "Rh", "Rh", "Rh", "Rh", "Rh", "Rh", "Rh", "Rh", "Rh", "Rh", "Rh", "Rh", "Rh", "Rh", "Rh", "Rh", "Rh", "Rh", "Rh", "Rh", "Rh", "Rh", "Rh", "Rh", "Rh", "Rh", "Rh", "Rh"], "positions_angstrom": [[-5.213, 10.382, 5.5], [-3.423, 3.592, 5.5], [0.828, 2.995, 5.893], [-0.963, 9.786, 5.893], [-0.895, 4.768, 6.27], [-2.685, 11.558, 6.27], [3.24, 5.844, 6.107], [-3.303, 5.844, 6.107], [0.859, 6.466, 6.26], [-5.684, 6.466, 6.26], [0.143, 0.726, 6.483], [-1.647, 7.517, 6.483], [-3.44, 9.176, 6.56], [-1.65, 2.385, 6.56], [-5.806, 8.594, 7.497], [0.737, 8.594, 7.497], [1.546, 4.532, 7.792], [-4.998, 4.532, 7.792], [-0.83, 4.095, 8.524], [-2.62, 10.886, 8.524], [3.947, 5.825, 8.733], [-2.596, 5.825, 8.733], [1.548, 6.716, 8.867], [-4.996, 6.716, 8.867], [-7.569, 7.66, 8.886], [-1.025, 7.66, 8.886], [-3.432, 8.587, 9.082], [-1.641, 1.796, 9.082], [-5.185, 10.292, 9.277], [-3.394, 3.502, 9.277], [0.742, 3.022, 10.056], [-1.049, 9.813, 10.056], [-0.193, 5.727, 10.314], [-6.686, 5.758, 10.202], [-4.364, 12.012, 11.233], [-2.574, 5.321, 11.197], [-4.372, 6.983, 11.294], [2.193, 6.909, 11.208], [-6.84, 7.884, 11.358], [-0.242, 7.876, 11.503], [-2.838, 8.948, 11.556], [-1.011, 1.954, 11.507], [-5.194, 9.717, 11.657], [-3.396, 2.869, 11.715], [1.393, 4.694, 11.94], [-4.968, 4.713, 11.931], [-1.027, 4.064, 12.566], [-2.469, 11.152, 12.452], [-2.027, 7.182, 12.929], [-0.345, 0.166, 13.009], [2.865, 6.05, 14.834], [-4.208, 7.038, 14.889], [-6.066, 7.483, 13.523], [1.019, 7.468, 13.677], [-0.15, 2.367, 14.188], [-2.212, 8.865, 14.783], [-5.971, 9.356, 14.944], [-2.792, 2.77, 14.271], [0.979, 4.594, 14.272], [-0.373, 10.407, 14.13], [-0.74, 6.474, 14.944], [-6.709, 5.468, 14.787], [-4.352, 10.891, 14.194], [-2.788, 5.129, 14.444], [-2.432, 20.01, 16.436], [-0.933, 17.875, 16.558], [0.689, 15.77, 16.294], [2.242, 13.694, 16.522], [-4.543, 18.365, 16.527], [-3.045, 16.274, 16.466], [-1.48, 14.172, 16.278], [0.084, 12.12, 16.486], [-6.677, 16.84, 16.535], [-5.141, 14.92, 15.701], [1.106, 19.506, 16.393], [2.726, 17.388, 16.445], [-3.996, 22.083, 16.293], [-2.185, 21.789, 18.377], [-0.64, 19.738, 18.439], [0.925, 17.626, 18.385], [2.482, 15.517, 18.411], [-4.276, 20.237, 18.429], [-2.744, 18.136, 18.404], [-1.19, 16.019, 18.413], [0.356, 13.961, 18.4], [-6.4, 18.649, 18.422], [-4.858, 16.526, 18.415], [-3.31, 14.468, 18.36], [-1.735, 12.404, 18.404], [-0.189, 10.285, 18.407], [-2.472, 19.964, 20.333], [-0.914, 17.874, 20.333], [0.644, 15.785, 20.333], [2.201, 13.695, 20.333], [-4.575, 18.396, 20.333], [-3.018, 16.307, 20.333], [-1.46, 14.218, 20.333], [0.098, 12.128, 20.333], [-6.679, 16.829, 20.333], [-5.121, 14.74, 20.333], [1.19, 19.441, 20.333], [2.747, 17.352, 20.333], [-4.029, 22.053, 20.333], [-2.199, 21.792, 22.227], [-0.641, 19.702, 22.227], [0.916, 17.613, 22.227], [2.474, 15.523, 22.227], [-4.302, 20.225, 22.227], [-2.745, 18.135, 22.227], [-1.187, 16.046, 22.227], [0.371, 13.956, 22.227], [-6.406, 18.658, 22.227], [-4.848, 16.568, 22.227], [-3.29, 14.479, 22.227], [-1.733, 12.389, 22.227], [-0.175, 10.3, 22.227]]}, "notes_on_the_results": {"warnings": ["Relaxed from where they part, the two sides would give 5.02 J/m². The work to part is less, since a side lies lower when it's relaxed as it was first made.", "The ceramic itself would cleave for less than the work of adhesion, at 3.06 J/m².", "By PET-MAD's energies of known phases, these two would react, by 0.38 eV an atom. This is their contact before any new phase has grown."]}, "run_times": ["search of a film's placings with PET-MAD (116 atoms): 110 s on 16 vCPUs (Intel Xeon).", "r²SCAN+rVV10 relaxation of a slab, 6 runs (52 to 116 atoms): 29 to 1,143 s each on 16 vCPUs (AMD EPYC, Intel Xeon)."]}